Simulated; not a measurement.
{"formula": "NaGaCl2F2", "space_group": "Cmcm", "property": "Bader charges", "method": {"name": "r²SCAN, with Bader's analysis of the density", "program": "our DFT code", "known_error": "In our tests on over 100 crystals, our DFT code's and VASP's mean charges of an element differed by 0.01 e in the median, and by about 0.3 e at most, in perchlorates, where our DFT code's match a calculation with all the electrons."}, "notes": ["A Bader charge is not an oxidation state: in a salt it's usually smaller, and in an alloy it also counts how the atoms share the space.", "Our own script averages the atoms' charges, and gives any maximum of the density on a bond between two like atoms of a non-metal or metalloid to those atoms.", "The remaining notes are on the crystal's structure and ground state.", "The gap of a halide in r²SCAN is typically 25 to 35% too narrow, by our tests."], "structure": {"cell": {"a": 9.17, "b": 7.198, "c": 7.177}, "sites": [["Na", "4c", 0, 0.1098, 0.25], ["Ga", "4c", 0, 0.6504, 0.25], ["Cl", "8g", 0.1904, 0.4739, 0.25], ["F", "8f", 0, 0.1845, 0.5623]], "relaxed_in": "r²SCAN", "starting_structure": "a calculated one, made by putting other elements into a structure from the Materials Project or the Crystallography Open Database and relaxing it with the learned potential PET-OMat"}, "values": {"mean_charges_e": {"Na": 0.92, "Ga": 1.89, "Cl": -0.62, "F": -0.78}, "mean_basin_volumes_Å3": {"Na": 9.3, "Ga": 9.7, "Cl": 32.6, "F": 16.9}}, "ground_state": {"method": "r²SCAN", "program": "our DFT code", "energy_above_hull_meV_per_atom": 41, "magnetic_order": "none"}, "run_times": {"this_property": ["Our DFT code, r²SCAN single point with Bader charges (12 atoms, 192 k-points): 22 s on 4 vCPUs (Intel Xeon)."]}}